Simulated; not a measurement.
{"formula": "RbLiN2H4S2O6", "space_group": "P-1", "property": "band gap", "method": {"name": "HSE06, without phonons or spin–orbit coupling, but for the values that name the coupling", "program": "dft"}, "notes": ["Coordinates of k are in the reciprocal axes of the conventional cell."], "structure": {"cell": {"a": 7.811, "b": 9.785, "c": 10.816, "alpha": 108.94, "beta": 92.8, "gamma": 98.53}, "sites": [["Rb", "2i", 0.2204, 0.4049, 0.3417], ["Rb", "2i", 0.236, 0.396, 0.8562], ["Li", "2i", 0.1072, 0.7738, 0.9492], ["Li", "2i", 0.1196, 0.7896, 0.4579], ["N", "2i", 0.1607, 0.0686, 0.8427], ["N", "2i", 0.3829, 0.8397, 0.2226], ["N", "2i", 0.3936, 0.8287, 0.733], ["N", "2i", 0.4415, 0.2148, 0.5394], ["H", "2i", 0.0308, 0.0272, 0.827], ["H", "2i", 0.2274, -0.005, 0.7833], ["H", "2i", 0.3095, 0.921, 0.2505], ["H", "2i", 0.4519, 0.851, 0.1473], ["H", "2i", 0.4375, 0.324, 0.5752], ["H", "2i", 0.4683, 0.8439, 0.662], ["H", "2i", 0.4676, 0.8391, 0.8174], ["H", "2i", 0.5026, 0.817, 0.389], ["S", "2i", 0.2347, 0.1067, 0.998], ["S", "2i", 0.2405, 0.1214, 0.4921], ["S", "2i", 0.2581, 0.6768, 0.1735], ["S", "2i", 0.2705, 0.6651, 0.6754], ["O", "2i", 0.1242, 0.2123, 0.5697], ["O", "2i", 0.1371, 0.2182, 0.0717], ["O", "2i", 0.1359, 0.6605, 0.0599], ["O", "2i", 0.1636, 0.6722, 0.286], ["O", "2i", 0.1599, 0.6682, 0.5635], ["O", "2i", 0.17, 0.6543, 0.7837], ["O", "2i", 0.2089, 0.1009, 0.3522], ["O", "2i", 0.2041, 0.9754, 0.0365], ["O", "2i", 0.245, 0.9853, 0.5186], ["O", "2i", 0.3768, 0.5721, 0.1414], ["O", "2i", 0.3772, 0.5503, 0.6359], ["O", "2i", 0.4195, 0.164, 0.0058]], "relaxed_in": "r²SCAN", "starting_structure": "a measured one from the Crystallography Open Database"}, "values": {"band_gap_eV": 7.21, "gap_type": "indirect", "valence_top_at": "zone-boundary point k = (0, 0.5, −0.5)", "conduction_bottom_at": "Γ", "least_direct_gap_eV": 7.26, "least_direct_gap_at": "Γ", "band_gap_with_spin_orbit_eV": 7.21}, "ground_state": {"method": "r²SCAN", "program": "dft", "energy_above_hull_meV_per_atom": 74, "band_gap_eV": 6.1, "magnetic_order": "none"}, "notes_on_the_results": {"notes": ["Spin–orbit coupling doesn't change the gap in r²SCAN on this structure, and so is taken not to change HSE06's."], "on_the_method": {"known_error": "In our tests on 19 crystals other than halides to which it gave over 6 eV, HSE06 missed the measured gap, mostly an edge of absorption, by 0.65 eV on average, and was usually too narrow."}}, "run_times": {"this_property": ["HSE06 single point with band energies (64 atoms, 8 k-points, bands at 4 k-points): 30 s on 32 vCPUs (AMD EPYC).", "r²SCAN+SOC single point with band energies (64 atoms, 12 k-points, with a search for the band edges over many further k-points): 40 s on 16 vCPUs (AMD EPYC).", "Together these used 27 vCPU-minutes.", "Of these, the runs added for a study of the band edges with spin–orbit coupling (methods run: r²SCAN+SOC) used 11 vCPU-minutes.", "A calculation may also rest on runs that weren't added for it."]}}